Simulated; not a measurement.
{"material": "amorphous SiO₂/largely crystalline HfO₂ with an oxide layer of Be, at 10.9×10¹⁴ cations/cm²", "family": "thinner and thicker dipole layers between amorphous silica and largely crystalline hafnia", "design": {"dopant": "Be", "codopant": null, "share": 50, "cations": 12}, "added_cations_1e14_per_cm2": {"Be": 10.88}, "method": "Learned potentials made this structure. NEP89 quenched the two films, and PET-MAD relaxed them, and then, with every mass set to 25 u, melted the middle of the stack at 5000 K, held it at 3200 K for 4.5 ps, cooled it to 1400 K in 9 ps and then to 100 K, and relaxed it. r²SCAN at 500 eV (PAW, Γ point, dipole correction) then relaxed it for up to 12 steps, towards 0.12 eV/Å. Atoms tagged 0 stayed where the potentials put them, and those tagged 2 moved as one body. The undoped stacks' and crystalline oxides' values were calculated beforehand in the DFT code, with the same PAW files. A threshold shift is the vacuum step of a blank, which is the same stack with a layer of HfO₂, less this stack's. The blank's layer has as many cations as this one. What HSE06 adds to the blank is taken from a blank with eight. No cell was tested for whether bonds still join the silica to the hafnia.", "check_against_measurements": "At this dose the method failed its check. With La, Al and Y, mean shifts from the blank were 0.37 V off, where predicting no shift gives 0.29, though the three came out in the measured order. From the stack with no layer, which wasn't the check's zero, they were 0.20 V off. The measured values were interpolated or scaled from other doses, and the other elements and quantities are unchecked at this one. No measured shift was compared for Be.", "limits": "There is no silicon channel, gate metal or fixed charge, and the layer was put at the interface by hand. The potentials have no explicit long-range electrostatics. PET-MAD's energies favour large dipoles more than r²SCAN's do, so it probably exaggerates differences between layers. The slab's free faces can set its gap. The melt's height is fixed by an assumed volume for each oxide, which the added thickness mostly repeats.", "note": "This is one small glass. Its step scatters from glass to glass by 0.6 to 1.2 V, depending on the layer, so only the mean of many is a prediction. A state's shares are as the DFT code divides it among the atoms, and another division would give other shares.", "zero_of_the_shifts": "The blank only adds HfO₂ to HfO₂, which should shift nothing, yet its vacuum step lies 0.41 ± 0.05 V from that of the stack with no layer, for an unknown cause. So the zero of these shifts is unsure by about that much, and those from the blank were mostly more negative than the measured ones. This layer's mean shift is negative from the blank and positive from the stack with no layer, so the calculation doesn't show which way it moves a threshold.", "threshold_shift_of_all_cells_V": {"mean": -0.054, "standard_error": 0.084, "cells": 128, "mean_from_the_stack_with_no_layer": 0.356}, "r2SCAN": {"vacuum_step_hafnia_less_silica_eV": -0.479, "slab_gap_eV": 4.536, "highest_filled_state_shares": {"O": 0.95, "Si": 0.0, "Hf": 0.04, "Be": 0.0}, "lowest_empty_state_shares": {"O": 0.4, "Si": 0.0, "Hf": 0.59, "Be": 0.0}, "threshold_shift_V": -1.399, "largest_force_left_eV_per_angstrom": 0.111, "dopants": {"Be": {"effective_coordination_number": 3.29, "oxygen_bond_angstrom": 1.591, "share_of_its_oxygens_on_Si": 0.57, "share_of_its_oxygens_on_Hf": 0.54}}, "Si_O_Si_bridges": 38, "oxygens_on_one_Si": 21, "O_O_bonds": 0}, "structure_from_the_learned_potentials": {"cell_angstrom": [10.5, 10.5, 28.0], "elements": "O O O O O O Si O O O O Si O Si O O O O O O Si Si O O O Si O O Si Si O O Si O O O Si Si O O O Si O Si O Si O O O O O Si Si Si O O Si Si O Si O Si O Si O O O Si O O O Si O O O Hf O O O Hf Hf Hf O O O Hf Hf O O O O O O O O O O O Hf O O Hf O Hf O Hf O O Hf Hf O O Hf O O Hf Hf Hf O O O O O Hf Hf Hf O O O O O O Hf O O O Hf Hf O O Hf Hf O O Be Be O O O O Be O O Be O O O Be Be Be Be Be Be Be O O O Be", "tags": "100011010110110101000100011010111101001101001011100110001101101100100010121122221211212212122221111112212112212121122112222121111212211211122212111111111111111111111111", "positions_angstrom": [[9.501, 9.695, 13.228], [0.661, 9.747, 8.11], [6.392, 0.08, 5.846], [7.056, 6.276, 7.735], [10.148, 9.632, 15.504], [6.826, 4.669, 9.939], [3.548, 4.322, 8.357], [0.639, 8.95, 18.488], [1.014, 5.761, 5.488], [1.331, 9.448, 10.572], [7.342, 9.704, 15.38], [2.032, 4.522, 5.786], [2.934, 7.431, 11.054], [6.734, 9.248, 9.893], [0.21, 8.219, 5.992], [8.938, 2.253, 9.449], [8.786, 9.761, 6.835], [3.662, 5.39, 9.564], [6.623, 9.384, 8.26], [3.448, 2.837, 9.005], [7.683, 5.137, 8.666], [4.698, 9.459, 17.344], [4.848, 4.446, 7.388], [6.923, 8.059, 5.91], [3.56, 4.6, 5.135], [10.467, 5.724, 9.372], [4.822, 6.141, 12.002], [0.083, 6.417, 7.899], [1.483, 10.461, 9.321], [8.781, 2.547, 7.86], [4.553, 0.156, 13.22], [2.524, 4.856, 11.892], [0.477, 9.907, 14.067], [6.901, 2.966, 14.154], [0.452, 0.403, 5.732], [0.927, 3.676, 13.797], [10.4, 6.648, 6.289], [6.131, 1.59, 6.413], [10.289, 2.518, 11.726], [2.027, 9.448, 14.542], [1.228, 3.154, 5.338], [2.453, 3.853, 13.207], [7.602, 1.926, 6.972], [0.953, 1.858, 6.299], [0.613, 6.784, 10.379], [5.069, 4.354, 5.781], [8.843, 5.833, 9.709], [8.141, 9.476, 10.666], [9.102, 2.139, 13.943], [2.431, 1.623, 6.908], [10.278, 2.245, 7.353], [10.408, 2.6, 10.175], [5.786, 10.136, 12.385], [3.51, 1.493, 8.1], [5.62, 2.829, 5.461], [5.017, 1.381, 7.566], [8.649, 5.363, 16.636], [6.1, 7.19, 11.762], [8.871, 6.285, 5.802], [3.439, 5.903, 11.069], [0.943, 1.442, 9.656], [7.275, 6.494, 6.144], [6.19, 7.707, 10.241], [1.401, 7.958, 11.183], [2.263, 4.556, 7.398], [8.531, 4.134, 7.728], [5.652, 10.159, 10.755], [10.399, 9.663, 6.665], [6.222, 5.468, 5.389], [3.064, 0.186, 8.91], [3.53, 4.701, 14.217], [7.186, 9.444, 6.725], [0.434, 1.263, 19.138], [4.008, 10.22, 22.853], [1.73, 1.271, 16.93], [0.211, 0.028, 17.328], [9.245, 2.573, 20.852], [7.505, 7.78, 22.808], [7.511, 10.222, 22.856], [5.756, 3.821, 22.436], [5.741, 2.31, 18.663], [7.507, 1.162, 21.33], [9.113, 4.56, 15.259], [7.567, 1.524, 19.168], [4.006, 2.527, 22.803], [3.121, 0.892, 14.387], [4.011, 6.407, 21.33], [9.258, 0.043, 21.042], [4.068, 7.279, 14.682], [4.005, 4.97, 22.861], [4.653, 5.175, 16.611], [2.251, 2.567, 20.85], [0.511, 4.966, 22.865], [9.253, 7.821, 20.85], [5.76, 0.044, 21.038], [8.137, 7.592, 14.364], [1.156, 6.024, 14.76], [5.894, 4.212, 18.677], [2.036, 2.507, 18.486], [8.618, 4.248, 17.798], [9.605, 6.59, 17.037], [5.76, 9.072, 22.428], [5.754, 2.57, 20.847], [6.271, 7.412, 15.217], [7.506, 4.971, 22.865], [9.28, 2.691, 18.757], [2.051, 4.544, 17.474], [0.501, 2.524, 22.806], [9.255, 3.821, 22.44], [5.754, 6.1, 18.283], [5.759, 5.291, 21.046], [7.484, 6.352, 12.062], [7.508, 6.41, 21.335], [3.616, 9.372, 18.531], [5.548, 8.026, 17.131], [2.262, 9.069, 22.428], [0.512, 6.404, 21.333], [7.535, 0.364, 16.941], [3.949, 6.538, 19.15], [2.267, 7.816, 20.843], [7.5, 2.528, 22.808], [4.015, 7.777, 22.801], [9.259, 5.294, 21.053], [2.38, 7.871, 18.736], [4.008, 1.158, 21.328], [2.757, 5.745, 15.986], [0.658, 6.47, 19.164], [8.695, 9.494, 17.914], [0.47, 3.762, 19.078], [0.516, 7.775, 22.8], [6.491, 2.373, 16.732], [2.259, 5.289, 21.043], [9.259, 9.073, 22.433], [7.226, 0.41, 12.725], [7.568, 6.72, 19.151], [0.509, 10.216, 22.859], [9.329, 7.726, 18.664], [5.442, 3.614, 15.432], [3.843, 1.829, 19.06], [2.256, 0.041, 21.039], [0.507, 1.156, 21.333], [2.257, 3.82, 22.436], [3.048, 2.399, 13.007], [5.76, 7.819, 20.843], [0.007, 4.926, 14.286], [8.658, 9.107, 14.656], [2.528, 7.575, 16.715], [0.938, 8.007, 12.719], [7.138, 6.021, 16.538], [0.338, 4.155, 9.624], [8.488, 10.038, 12.062], [5.751, 0.106, 17.815], [0.98, 0.938, 13.762], [7.675, 1.72, 13.519], [9.272, 1.482, 17.077], [9.858, 5.88, 13.145], [4.044, 2.276, 15.5], [8.538, 6.583, 13.268], [3.119, 8.514, 15.338], [7.785, 5.437, 10.858], [0.562, 6.767, 13.531], [0.052, 2.258, 13.254], [0.965, 5.077, 18.508], [8.406, 3.331, 14.571], [5.952, 5.675, 14.292], [5.99, 8.474, 12.788], [4.037, 9.753, 15.887], [4.508, 5.982, 13.798]]}, "structure_after_r2SCAN": {"cell_angstrom": [10.5, 10.5, 28.0], "elements": "O O O O O O Si O O O O Si O Si O O O O O O Si Si O O O Si O O Si Si O O Si O O O Si Si O O O Si O Si O Si O O O O O Si Si Si O O Si Si O Si O Si O Si O O O Si O O O Si O O O Hf O O O Hf Hf Hf O O O Hf Hf O O O O O O O O O O O Hf O O Hf O Hf O Hf O O Hf Hf O O Hf O O Hf Hf Hf O O O O O Hf Hf Hf O O O O O O Hf O O O Hf Hf O O Hf Hf O O Be Be O O O O Be O O Be O O O Be Be Be Be Be Be Be O O O Be", "tags": "100011010110110101000100011010111101001101001011100110001101101100100010121122221211212212122221111112212112212121122112222121111212211211122212111111111111111111111111", "positions_angstrom": [[9.441, 9.651, 13.07], [0.661, 9.747, 8.11], [6.392, 0.08, 5.846], [7.056, 6.276, 7.735], [10.204, 9.403, 15.265], [6.82, 4.613, 9.906], [3.548, 4.322, 8.357], [0.683, 8.854, 18.256], [1.014, 5.761, 5.488], [1.343, 9.47, 10.568], [7.365, 9.605, 15.179], [2.032, 4.522, 5.786], [2.867, 7.394, 11.148], [6.695, 9.194, 9.87], [0.21, 8.219, 5.992], [8.936, 2.252, 9.441], [8.786, 9.761, 6.835], [3.621, 5.451, 9.506], [6.623, 9.384, 8.26], [3.448, 2.837, 9.005], [7.683, 5.137, 8.666], [4.766, 9.364, 17.184], [4.848, 4.446, 7.388], [6.923, 8.059, 5.91], [3.56, 4.6, 5.135], [10.45, 5.738, 9.374], [4.806, 6.08, 11.904], [0.083, 6.417, 7.899], [1.484, 10.478, 9.311], [8.781, 2.547, 7.86], [4.527, 0.107, 13.19], [2.492, 4.762, 11.773], [0.521, 9.709, 13.81], [6.908, 2.97, 13.936], [0.452, 0.403, 5.732], [0.948, 3.586, 13.731], [10.4, 6.648, 6.289], [6.131, 1.59, 6.413], [10.276, 2.54, 11.69], [2.095, 9.4, 14.419], [1.228, 3.154, 5.338], [2.456, 3.763, 13.1], [7.602, 1.926, 6.972], [0.953, 1.858, 6.299], [0.568, 6.829, 10.373], [5.069, 4.354, 5.781], [8.83, 5.82, 9.711], [8.114, 9.417, 10.593], [9.078, 2.025, 13.853], [2.431, 1.623, 6.908], [10.278, 2.245, 7.353], [10.407, 2.615, 10.148], [5.738, 10.09, 12.341], [3.51, 1.493, 8.1], [5.62, 2.829, 5.461], [5.017, 1.381, 7.566], [8.672, 5.277, 16.434], [6.086, 7.128, 11.699], [8.871, 6.285, 5.802], [3.395, 5.871, 11.038], [0.94, 1.456, 9.628], [7.275, 6.494, 6.144], [6.158, 7.648, 10.18], [1.364, 7.988, 11.17], [2.263, 4.556, 7.398], [8.531, 4.134, 7.728], [5.592, 10.085, 10.711], [10.399, 9.663, 6.665], [6.222, 5.468, 5.389], [3.064, 0.186, 8.91], [3.54, 4.648, 14.052], [7.186, 9.444, 6.725], [0.529, 1.143, 18.828], [4.053, 10.108, 22.584], [1.81, 1.139, 16.564], [0.276, -0.111, 17.033], [9.29, 2.462, 20.582], [7.55, 7.668, 22.538], [7.555, 10.111, 22.586], [5.801, 3.709, 22.166], [5.782, 2.169, 18.419], [7.552, 1.051, 21.061], [9.127, 4.506, 15.037], [7.633, 1.423, 18.908], [4.051, 2.415, 22.533], [3.074, 0.854, 14.377], [4.056, 6.296, 21.06], [9.302, -0.068, 20.772], [4.082, 7.218, 14.489], [4.05, 4.859, 22.592], [4.679, 5.208, 16.384], [2.296, 2.455, 20.581], [0.556, 4.855, 22.596], [9.298, 7.709, 20.581], [5.804, -0.068, 20.769], [8.186, 7.489, 14.232], [1.148, 5.98, 14.592], [5.842, 4.071, 18.322], [2.108, 2.389, 18.169], [8.674, 4.138, 17.571], [9.625, 6.514, 16.793], [5.805, 8.96, 22.158], [5.798, 2.459, 20.578], [6.294, 7.348, 15.041], [7.551, 4.86, 22.596], [9.355, 2.562, 18.49], [2.115, 4.432, 17.238], [0.546, 2.413, 22.537], [9.3, 3.71, 22.171], [5.787, 6.005, 18.086], [5.804, 5.18, 20.776], [7.462, 6.286, 11.986], [7.552, 6.299, 21.066], [3.68, 9.273, 18.366], [5.599, 7.929, 16.958], [2.306, 8.957, 22.159], [0.556, 6.293, 21.064], [7.594, 0.286, 16.707], [3.966, 6.423, 18.907], [2.312, 7.704, 20.574], [7.545, 2.417, 22.539], [4.06, 7.666, 22.532], [9.304, 5.183, 20.784], [2.42, 7.785, 18.501], [4.052, 1.046, 21.059], [2.788, 5.693, 15.786], [0.71, 6.348, 18.898], [8.762, 9.395, 17.661], [0.538, 3.629, 18.82], [0.561, 7.664, 22.53], [6.604, 2.247, 16.488], [2.304, 5.177, 20.774], [9.303, 8.962, 22.164], [7.175, 0.381, 12.614], [7.624, 6.597, 18.906], [0.554, 10.104, 22.589], [9.378, 7.64, 18.416], [5.513, 3.589, 15.312], [3.877, 1.692, 18.791], [2.3, -0.071, 20.77], [0.551, 1.045, 21.063], [2.302, 3.709, 22.166], [3.053, 2.31, 12.929], [5.805, 7.708, 20.574], [0.029, 4.855, 14.108], [8.699, 9.011, 14.468], [2.56, 7.522, 16.499], [0.838, 8.108, 12.72], [7.152, 5.887, 16.337], [0.336, 4.172, 9.604], [8.427, 10.007, 11.974], [5.829, 0.006, 17.628], [0.962, 0.788, 13.561], [7.646, 1.682, 13.376], [9.36, 1.357, 16.813], [9.888, 5.83, 12.944], [4.084, 2.289, 15.434], [8.55, 6.498, 13.139], [3.182, 8.458, 15.148], [7.777, 5.332, 10.851], [0.505, 6.748, 13.453], [0.041, 2.123, 13.176], [1.04, 4.948, 18.286], [8.408, 3.269, 14.398], [5.975, 5.62, 14.109], [5.992, 8.413, 12.725], [4.109, 9.674, 15.74], [4.529, 5.913, 13.658]]}, "run_times": ["melt and quench of 2 cells with the learned potential PET-MAD, 64 runs (168 atoms): 2,757 to 4,748 s each on 4 vCPUs (AMD EPYC, Intel Xeon).", "r²SCAN relaxation, 128 runs (168 atoms): 110 to 756 s each on 16 vCPUs (AMD EPYC, Intel Xeon).", "HSE06 single point, 4 runs (168 atoms): 396 to 638 s each on 16 vCPUs (AMD EPYC, Intel Xeon)."]}